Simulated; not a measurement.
{"formula": "HgCd3Te4", "space_group": "I-42m", "property": "large polarons", "method": {"name": "r²SCAN+rVV10, by Fröhlich's model and Feynman's solution of it, from the band masses, the Born charges and the vibrations at Γ, with the response to a field in r²SCAN", "program": "dft", "known_error": "In our tests on six simple semiconductors and halides, the electrons' coupling lay within 20% of the value that follows from measurements in five (listed by Devreese, arXiv:cond-mat/0004497) and was half of it in CuCl (whose measured phonon we took from memory), and holes, edges of d or f bands and compounds of Pb, Bi or Po weren't tested."}, "notes": ["Spin–orbit coupling is left out. Where the edge is made of the p, d or f levels of Hg or Te, it can change a mass severalfold, and the other values change with the mass.", "Masses are in electron masses, at the polar phonons' energy from each band edge, and α is the Fröhlich coupling. The model leaves out short-range forces, which can trap a carrier whatever its α.", "The remaining notes are on the crystal's structure and ground state.", "Without spin–orbit coupling, a narrow gap in r²SCAN+rVV10 of a compound of Sb, Te, Hg or Tl can be too wide as well as too narrow.", "With spin–orbit coupling a gap in r²SCAN+rVV10 is usually too narrow, so it needn't be nearer the real one than the gap without."], "caution": "Some of these results are doubtful; see the notes after them.", "values": {"electron_frohlich_coupling": null, "electron_polaron_binding_meV": null, "electron_polaron_mass_m_e": null, "hole_frohlich_coupling": null, "hole_polaron_binding_meV": null, "hole_polaron_mass_m_e": null, "mean_longitudinal_polar_phonon_meV": null}, "structure": {"cell": {"a": 6.518, "c": 13.042}, "sites": [["Hg", "2a", 0, 0, 0], ["Cd", "2b", 0, 0, 0.5], ["Cd", "4d", 0, 0.5, 0.25], ["Te", "8i", 0.2494, 0.2494, 0.3747]], "relaxed_in": "r²SCAN+rVV10", "starting_structure": "a calculated one from the Alexandria database"}, "ground_state": {"method": "r²SCAN+rVV10", "program": "dft", "energy_above_hull_meV_per_atom": 3, "magnetic_order": "none"}, "notes_on_the_results": {"notes": ["A polar vibration is so soft that the coupling depends on small errors in the forces. The lowest polar one lies at 25 cm⁻¹, and its kinetic energy is 35% Cd, 34% Hg and 31% Te. Adding (2.5 meV)² to the square of each vibration's energy changes the coupling by more than our limit of 8%.", "ε∞ is 8.69 and ε₀ is 12.9, and 1/ε∞ − 1/ε₀, as a mean over directions, is 0.0377. The longitudinal polar modes that screen most lie between 4 and 20 meV. One mean stands for them only roughly. Of all this, only ε∞ counts as a value.", "Electrons, at Γ: the conductivity mass is 0.062, and α uses ⟨√m⟩² = 0.062. Summed over the polar modes, α is 0.29, and with a mean phonon of 16 meV the length √(ħ/2mω) is 62.5 Å. The polaron is bound by 4.5 meV, and its mass is 0.065. None of these numbers for the electrons counts as a value, since they rest on that soft vibration.", "Holes, at Γ: the conductivity mass is 0.59, and α uses ⟨√m⟩² = 0.48, over 3 bands. Summed over the polar modes, α is 0.80, and with a mean phonon of 16 meV the length √(ħ/2mω) is 22.4 Å. The polaron is bound by 12.7 meV, and its mass is 0.68. By direction and band, the masses run from about 0.061 to 2.2 or more, so one mass stands for them only roughly. None of these numbers for the holes counts as a value, since they rest on that soft vibration.", "With so narrow a calculated gap, ε∞ and a light band's mass can be far off, and the polarons' values with them."]}, "run_times": {"this_property": ["r²SCAN+rVV10 finite-difference Γ-point phonons with their ground state (8 atoms, 147 k-points): 75 s on 16 vCPUs (Intel Xeon).", "r²SCAN DFPT permittivity and Born charges with their ground state (8 atoms, 147 k-points, 147-point k-mesh for the density and further k-points of its own for the field's response): 2.8 min on 4 vCPUs (Intel Xeon 6975P-C).", "r²SCAN+rVV10 single point with band energies (8 atoms, 75 k-points, bands at 49 k-points): 24 s on 4 vCPUs (AMD EPYC).", "Together these used 33 vCPU-minutes."]}}